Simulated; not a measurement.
{"material": "amorphous In₅₁Zn₃₇Ga₁₂ oxide", "family": "amorphous oxide semiconductors", "design": {"base": "In", "second": "Ga", "second_percent": 12, "third": "Zn", "third_percent": 37, "fourth": null, "fourth_percent": 0}, "nominal_atomic_percent": {"Ga": 5.18, "In": 22.03, "O": 56.8, "Zn": 15.98}, "method": "One cell of this glass, which learned potentials quenched from the melt and DFT then relaxed. One cell's values scatter about the glass's. Springs kept the hot anions from pairing. So fast a quench leaves more disorder than a real glass has, and the composition may really crystallise or unmix. VASP then calculated the cells in r²SCAN+rVV10 at one k-point, without spin. A cell counts as relaxed if no force is over 0.15 eV/Å. A learned potential proposes how the ions follow a strain or a field, and directions in which it slides are pinned. That can leave one cell's modulus a fifth too high. The moduli are Voigt's averages, an upper bound. Neighbours are counted within 1.32 times the cation's usual distance to its three nearest anions, and their means are over the cations. The mean bond length averages each kind of bond's median. The formation energy is from the elements' crystals and molecules, whose runs had their own cutoff and k-meshes, with no correction. The electrons' responses are plain r²SCAN's. The spectrum is of independent electrons on a finer mesh, with the empty bands raised by HSE06's shift. Tauc's line is fitted where α is 30,000 to 200,000 per cm, and no gap is given where it ends well below the cells' lowest transitions. The index is at 633 nm, from ε∞ in a finite field, with that spectrum's dispersion.", "check_against_measurements": {"summary": "Against measurements on dense films and bulk glasses of oxides and oxynitrides, this method's mean error, and its root-mean-square error in a change, were: density 1% low and 5% (45 cases); Young's modulus 18% low and 21% (29 cases); index 1% high and 3% (34 cases); dielectric constant κ 3% low and 37% (76 cases); Tauc gap 13% low and 23% (31 cases, and 1 with no value). Over amorphous materials of all sorts, they were 1% high and 2% for 50 bond lengths, and 1% high and 13% for 53 coordination numbers. No formation energy or thermal conductivity was compared.", "properties": {"density": {"bar": "met", "least_change_taken_as_resolved": "12%"}, "Young's modulus": {"bar": "missed, with an error in a change of 21% (23% among films), against a bar of 11% and 64% for predicting no change", "least_change_taken_as_resolved": "26%"}, "refractive index": {"bar": "missed, with an error in a change of 4.1% among films, against a bar of 3.5% and 19% for predicting no change", "least_change_taken_as_resolved": "7%"}, "dielectric constant κ": {"bar": "missed, with an error in a change of 37% (45% among films), against a bar of 15% and 90% for predicting no change", "least_change_taken_as_resolved": "57%"}, "mean bond length": {"bar": "missed, with an error in a change of 2.7% among films, against a bar of 2% and 22% for predicting no change", "least_change_taken_as_resolved": "4%"}, "mean coordination number": {"bar": "missed, with an error in a change of 13% (15% among films), against a bar of 10% and 69% for predicting no change", "least_change_taken_as_resolved": "17%"}}}, "atoms_in_the_cell": {"Ga": 5, "In": 21, "O": 55, "Zn": 16}, "density_g_per_cm3": 6.285, "youngs_modulus_gpa": 98.382, "mean_coordination": 4.976, "mean_bond_length_angstrom": 2.073, "formation_energy_ev_per_atom": -1.722, "bulk_modulus_gpa": 108.41, "shear_modulus_gpa": 36.471, "failures": [], "structure_from_the_learned_potential": {"cubic_cell_side_angstrom": 10.777, "positions_angstrom": {"Ga": [[7.068, 7.641, 10.761], [2.683, 9.551, 0.045], [2.391, 0.766, 6.198], [10.28, 4.57, 3.167], [2.663, 5.012, 7.523]], "In": [[4.636, 6.601, 5.556], [9.817, 2.506, 0.601], [0.581, 1.15, 3.191], [10.371, 3.986, 8.499], [8.909, 10.326, 0.914], [7.707, 4.623, 5.094], [3.603, 1.845, 1.789], [10.457, 5.991, 5.817], [4.437, 7.458, 8.453], [5.009, 2.998, 7.436], [8.06, 7.482, 3.055], [7.571, 10.671, 9.043], [3.052, 9.419, 3.552], [5.829, 10.113, 1.854], [10.144, 8.008, 8.969], [4.342, 4.853, 10.535], [4.607, 7.066, 1.804], [3.891, 0.296, 8.649], [5.714, 10.351, 5.71], [7.323, 5.114, 8.488], [7.412, 7.849, 6.835]], "O": [[1.106, 5.237, 4.385], [7.448, 10.0, 7.155], [9.637, 3.736, 4.882], [4.961, 10.274, 3.785], [5.849, 3.843, 9.492], [3.155, 3.274, 8.323], [7.151, 1.007, 5.147], [3.087, 5.868, 9.17], [1.235, 8.42, 3.3], [9.009, 3.975, 1.752], [8.022, 7.446, 9.032], [7.016, 9.553, 10.735], [2.875, 6.067, 1.17], [2.442, 0.497, 2.748], [7.742, 0.026, 2.638], [1.585, 2.078, 5.236], [0.595, 3.142, 2.426], [2.936, 6.892, 6.815], [10.537, 0.703, 1.326], [10.769, 7.802, 6.949], [2.487, 9.829, 5.581], [1.176, 8.479, 10.715], [3.414, 3.534, 3.19], [2.99, 0.623, 10.595], [7.936, 6.323, 0.979], [5.384, 5.027, 1.593], [8.153, 1.366, 10.552], [0.296, 5.83, 1.803], [9.654, 2.047, 7.488], [6.147, 5.849, 4.371], [3.493, 9.135, 9.151], [1.8, 0.601, 7.951], [8.522, 5.877, 6.742], [5.786, 1.163, 8.86], [9.683, 10.05, 9.36], [3.013, 3.342, 0.443], [6.853, 3.498, 3.462], [9.3, 8.488, 1.68], [6.95, 3.501, 6.857], [8.766, 4.255, 9.71], [5.881, 6.234, 7.482], [10.117, 0.558, 4.69], [3.717, 7.254, 3.75], [6.374, 8.09, 2.006], [5.363, 6.968, 10.342], [3.852, 9.117, 1.41], [3.855, 4.47, 6.084], [4.26, 1.018, 6.617], [0.34, 2.474, 9.747], [0.865, 4.696, 7.1], [9.179, 6.003, 3.97], [5.272, 8.485, 6.546], [5.599, 1.455, 1.408], [0.009, 6.109, 9.64], [7.836, 8.57, 4.853]], "Zn": [[2.413, 3.789, 4.851], [6.345, 2.199, 10.493], [10.744, 0.752, 8.621], [5.097, 4.362, 3.463], [1.879, 6.622, 3.329], [7.972, 1.831, 6.61], [9.622, 5.604, 0.402], [2.245, 2.336, 9.747], [0.327, 7.999, 1.697], [7.226, 4.613, 1.717], [1.706, 6.54, 10.469], [7.05, 1.684, 3.245], [2.019, 4.377, 1.836], [10.452, 2.21, 5.697], [8.54, 10.32, 4.513], [1.723, 8.386, 6.467]]}}, "structure_relaxed_by_dft": {"cubic_cell_side_angstrom": 10.738, "positions_angstrom": {"Ga": [[7.045, 7.622, 0.003], [2.625, 9.52, 0.047], [2.405, 0.778, 6.171], [10.222, 4.533, 3.157], [2.656, 5.006, 7.479]], "In": [[4.649, 6.597, 5.535], [9.817, 2.484, 0.63], [0.584, 1.112, 3.191], [10.323, 3.983, 8.462], [8.898, 10.267, 0.899], [7.685, 4.608, 5.089], [3.591, 1.852, 1.771], [10.439, 6.003, 5.789], [4.409, 7.442, 8.425], [5.015, 2.991, 7.389], [7.961, 7.415, 3.082], [7.571, 10.688, 9.004], [3.048, 9.383, 3.53], [5.813, 10.1, 1.82], [10.136, 7.981, 8.972], [4.325, 4.824, 10.475], [4.586, 7.045, 1.776], [3.902, 0.294, 8.624], [5.705, 10.316, 5.676], [7.309, 5.113, 8.471], [7.408, 7.837, 6.835]], "O": [[1.097, 5.227, 4.34], [7.438, 9.978, 7.135], [9.589, 3.686, 4.853], [4.956, 10.252, 3.752], [5.842, 3.844, 9.449], [3.172, 3.289, 8.286], [7.133, 1.001, 5.105], [3.057, 5.86, 9.151], [1.23, 8.372, 3.282], [8.922, 3.893, 1.793], [8.009, 7.407, 9.013], [6.982, 9.538, 10.67], [2.807, 6.08, 1.242], [2.452, 0.497, 2.746], [7.735, 0.037, 2.609], [1.579, 2.072, 5.199], [0.574, 3.093, 2.403], [2.923, 6.865, 6.777], [10.54, 0.656, 1.313], [10.733, 7.792, 6.942], [2.518, 9.796, 5.562], [1.115, 8.428, 10.668], [3.384, 3.519, 3.17], [2.986, 0.63, 10.564], [7.874, 6.261, 0.98], [5.325, 4.999, 1.583], [8.151, 1.375, 10.524], [0.24, 5.76, 1.75], [9.62, 2.041, 7.479], [6.183, 5.901, 4.321], [3.442, 9.105, 9.11], [1.813, 0.635, 7.935], [8.515, 5.858, 6.736], [5.777, 1.181, 8.829], [9.659, 10.013, 9.347], [2.99, 3.343, 0.424], [6.776, 3.492, 3.501], [9.213, 8.42, 1.685], [6.952, 3.495, 6.837], [8.719, 4.209, 9.691], [5.852, 6.202, 7.449], [10.108, 0.509, 4.706], [3.744, 7.249, 3.742], [6.344, 8.077, 1.978], [5.336, 6.944, 10.299], [3.829, 9.083, 1.391], [3.875, 4.463, 6.024], [4.272, 1.036, 6.581], [0.342, 2.489, 9.717], [0.86, 4.669, 7.044], [9.162, 5.991, 3.973], [5.25, 8.475, 6.553], [5.597, 1.486, 1.411], [10.735, 6.047, 9.575], [7.784, 8.542, 4.852]], "Zn": [[2.39, 3.787, 4.829], [6.362, 2.23, 10.463], [10.717, 0.751, 8.611], [5.047, 4.377, 3.476], [1.931, 6.581, 3.287], [7.957, 1.814, 6.566], [9.538, 5.537, 0.373], [2.238, 2.323, 9.681], [0.27, 7.888, 1.722], [7.16, 4.559, 1.726], [1.672, 6.484, 10.452], [7.014, 1.689, 3.213], [1.981, 4.344, 1.814], [10.427, 2.188, 5.694], [8.518, 10.276, 4.471], [1.721, 8.377, 6.455]]}}, "run_times": ["melt and quench on the learned potential PET-MAD-S 1.6 (with VASP's single points, to correct its pressure), 6 runs (97 to 102 atoms): 3,204 to 7,986 s each on 16 vCPUs (AMD EPYC).", "r²SCAN+rVV10 relaxation in VASP, 6 runs (97 to 102 atoms): 819 to 13,927 s each on 16 vCPUs (AMD EPYC).", "r²SCAN response to a field in VASP, 4 runs (97 to 102 atoms): 2,497 to 4,582 s each on 16 vCPUs (AMD EPYC, Intel Xeon).", "r²SCAN+rVV10 force constants in VASP, 4 runs (97 to 102 atoms): 1,273 to 2,175 s each on 16 vCPUs (AMD EPYC).", "r²SCAN+rVV10 elastic constants in VASP, 6 runs (97 to 102 atoms): 2,625 to 7,771 s each on 16 vCPUs (AMD EPYC, Intel Xeon).", "HSE06 levels in VASP, 4 runs (97 to 102 atoms): 204 to 405 s each on 16 vCPUs (AMD EPYC, Intel Xeon).", "r²SCAN optical spectrum in VASP, 4 runs (97 to 102 atoms): 1,866 to 3,081 s each on 16 vCPUs (AMD EPYC, Intel Xeon)."]}